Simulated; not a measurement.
{"formula": "Sc3Sn7", "space_group": "Cmmm", "property": "plasma frequency and Fermi velocity", "method": {"name": "r²SCAN", "program": "The DFT code and BoltzTraP2 26.3.1", "known_error": "In our tests on 28 metals, its plasma frequencies missed the measured ones by 13% in the median and were mostly too high, most of all in the magnets Fe and FeSn, at 1.7 and 2.6 times the measured."}, "notes": ["BoltzTraP2 interpolated the bands from 2760 irreducible k-points. The sums over the Fermi surface are at 300 K, without spin–orbit coupling. The plasma frequency is Drude's, unscreened. All electrons are taken to have one mean free path λ, which isn't calculated. Correlations that make electrons heavier are left out.", "The remaining notes are on the crystal's structure and ground state.", "r²SCAN puts grey tin, the reference for Sn, about 0.1 eV per atom too far below white tin, the metal (against the real difference in Mehl et al., arXiv:2010.07168). So a metal's formation energy can be about 0.1 eV too high for each Sn atom, as our fit to measured intermetallics also finds, with a wide scatter. That changes its energy above the hull only where elemental Sn is a competing phase."], "values": {"plasma_frequency_eV": 3.98, "rms_fermi_velocity_1e5_m_per_s": 6.5, "resistivity_times_mean_free_path_1e-16_ohm_m2": 22.4, "lowest_plasma_frequency_eV": 2.96, "highest_plasma_frequency_eV": 4.53, "resistivity_times_mean_free_path_along_best_axis_1e-16_ohm_m2": 18.2, "resistivity_times_mean_free_path_along_worst_axis_1e-16_ohm_m2": 35.8}, "structure": {"cell": {"a": 4.317, "b": 25.698, "c": 4.317}, "sites": [["Sc", "2a", 0, 0, 0], ["Sc", "4i", 0, 0.1891, 0], ["Sn", "2c", 0.5, 0, 0.5], ["Sn", "4i", 0, 0.4018, 0], ["Sn", "4j", 0, 0.0986, 0.5], ["Sn", "4j", 0, 0.289, 0.5]], "relaxed_in": "r²SCAN", "starting_structure": "a calculated one from the Open Quantum Materials Database"}, "ground_state": {"method": "r²SCAN", "program": "dft", "energy_above_hull_meV_per_atom": 77, "magnetic_order": "none"}, "notes_on_the_results": {"notes": ["The plasma frequency is 4.53 eV along a, 4.26 along c and 2.96 along b, with a root mean square of 3.98. On their own k-mesh, these sums have 0.34 states per eV and atom at the Fermi level.", "The resistivity times λ is 18.2 × 10⁻¹⁶ Ω m² along a, 19.6 along c and 35.8 along b, with a harmonic mean of 22.4.", "The remaining notes are on the crystal's structure and ground state.", "Another structure of this formula, one from OQMD in space group Cmmm too but with its atoms arranged differently, lies 33 meV per atom below the crystal."]}, "run_times": {"this_property": ["r²SCAN single point with band energies, 10 runs (10 atoms, 243 k-points): from 10 s (bands at 85 k-points) to 39 s (bands at 1,380 k-points) on 16 vCPUs (AMD EPYC), summing to 3.4 min.", "BoltzTraP2, band interpolation and Boltzmann transport, 5 runs (10 atoms, 6 bands): from 3 s (85 irreducible k-points) to 54 s (2,760 irreducible k-points) on 4 vCPUs (AMD EPYC), summing to 76 s.", "Together these used 59 vCPU-minutes."]}}